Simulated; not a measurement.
{"formula": "Tl4FeCl6", "space_group": "Cc", "property": "magnetic ordering temperature, exchange couplings and magnons", "method": {"name": "r²SCAN+U+rVV10 (U = 2.5 eV on Fe) fit to collinear orders' energies, with a classical Monte Carlo", "program": "The DFT code and UppASD 6.0.2", "known_error": "On oxides and fluorides with a U it was mostly too low, and came within a quarter of the measured ordering temperature for 7 of 9 in our first test but only 1 of 11 in a second, where it gave 0.1 to 2 times the measured one, and it was far too high for a ferromagnetic iodide."}, "notes": ["These values belong to the calculated collinear order, which may well not be the real one, and another order would have others.", "The couplings are from the energies of collinear orders, with the relaxed crystal held. 14 runs were made, in cells of up to 44 atoms. The k-meshes have 10 to 24 points.", "The model leaves out anisotropy, which can hold a collinear order against a small gain.", "The Curie–Weiss temperature is much rougher than an ordering temperature, and can have the wrong sign where couplings compete.", "A coupling's neighbours are the number of such pairs that an atom of its first site has, on average.", "With the same couplings, quantum spins S would have mean-field and Curie–Weiss temperatures (S + 1)/S times as large as these classical ones.", "With a U the couplings and magnons may still be too strong. Classical spins order too low, which can hide that in the temperature.", "The values leave out spin–orbit coupling.", "The remaining notes are on the crystal's structure and ground state.", "In our tests on five chlorides and bromides, the gap in r²SCAN with a U was up to 1.5 eV too narrow.", "r²SCAN+U+rVV10 can choose the wrong magnetic order, or give one to a crystal that really has none."], "caution": "Some of these results are doubtful; see the notes after them.", "values": {"neel_temperature_K": null, "mean_field_temperature_K": null, "curie_weiss_temperature_K": -2.6, "model_keeps_the_order": false, "magnon_bandwidth_meV": null, "mean_spins_with_what_they_induce_μB": {"Fe": 4.0}, "chief_couplings": [{"pair": "Fe–Fe", "distance_Å": 6.2, "neighbours": 2, "spins": "parallel", "J_meV": -0.08}, {"pair": "Fe–Fe", "distance_Å": 6.82, "neighbours": 2, "spins": "opposed", "J_meV": -0.2}, {"pair": "Fe–Fe", "distance_Å": 7.34, "neighbours": 2, "spins": "opposed", "J_meV": -0.01}, {"pair": "Fe–Fe", "distance_Å": 8.48, "neighbours": 2, "spins": "opposed", "J_meV": -0.02}, {"pair": "Fe–Fe", "distance_Å": 9.16, "neighbours": 2, "spins": "parallel", "J_meV": -0.02}, {"pair": "Fe–Fe", "distance_Å": 9.16, "neighbours": 2, "spins": "parallel", "J_meV": -0.01}]}, "structure": {"cell": {"a": 17.246, "b": 6.196, "c": 12.685, "beta": 113.19}, "sites": [["Tl", "4a", 0, -0.1117, 0], ["Tl", "4a", 0.0837, 0.4288, 0.3247], ["Tl", "4a", 0.209, 0.0925, 0.7623], ["Tl", "4a", 0.335, 0.3191, 0.2181], ["Fe", "4a", 0.3259, 0.2014, 0.5386], ["Cl", "4a", 0.024, 0.1163, 0.7454], ["Cl", "4a", 0.2022, 0.02, 0.5069], ["Cl", "4a", 0.153, 0.4981, 0.1432], ["Cl", "4a", 0.3008, 0.5448, 0.4552], ["Cl", "4a", 0.4353, 0.0992, 0.4905], ["Cl", "4a", 0.3836, 0.1966, 0.739]], "relaxed_in": "r²SCAN+U+rVV10 (U = 2.5 eV on Fe)", "starting_structure": "a calculated one from the Alexandria database"}, "ground_state": {"method": "r²SCAN+U+rVV10", "program": "dft", "energy_above_hull_meV_per_atom": 61, "magnetic_order": "antiferromagnetic", "kind_of_order_is_decided_in_this_method": false}, "notes_on_the_results": {"notes": ["They are fitted to E = −Σ J e·e over pairs of unit vectors, so a positive J favours parallel spins. There are 6 couplings, out to 9.2 Å, which take in those of longer bonds. The fit misses the energies by 0.00 meV per spin, where those energies span 0.60 meV per spin. One of the orders lies 0.16 meV per spin below the calculated order.", "All of one atom's couplings add up to: Fe +0.22 meV. In such a sum each counts as positive where it favours this order. In the model, parallel spins lie 0.44 meV per spin above this order, with the structure held.", "Cooled in UppASD, the model ends in a spiral or canted state, 0.17 meV per spin below this order. That gain is 60.5% of the cooled state's energy. In that state the Fe–Fe pairs at 6.20 Å that are parallel in this order have a mean cosine of −1.00, and the Fe–Fe pairs at 9.16 Å that are parallel in this order have a mean cosine of 0.00.", "In a classical Monte Carlo (UppASD) the cooled state orders at 0.77 K, against 2.1 K in mean field. Since that state isn't the collinear order that was calculated, neither of its temperatures is given as a value. In one direction its order has next to no stiffness, since its layers or chains are hardly coupled or since couplings cancel, and a lone layer or chain of such spins never quite orders. So the Monte Carlo's figure is only an estimate: the temperature at which the order spreads across the finite sample that was simulated, or across one of its layers. Whether and where the real crystal orders would depend on its anisotropy and on quantum fluctuations, which are left out.", "The remaining notes are on the crystal's structure and ground state.", "The crystal's relaxation moved far from the starting structure.", "The magnetic order is undecided, since the lowest states are too close to rank with confidence.", "The gap depends on the order: in r²SCAN+U+rVV10 and on the same k-points, another state, with a net moment of 4.0 μB per formula unit, has a gap that is 0.08 eV narrower."]}, "run_times": {"this_property": ["r²SCAN+U+rVV10 single point, 14 runs (spin-polarised): from 27 s (22 atoms, 24 k-points) to 72 s (44 atoms, 12 k-points) on 16 vCPUs (Intel Xeon), summing to 12 min.", "UppASD, classical Heisenberg Monte Carlo temperature scan with the model's ground state (2 spins and 12 couplings per cell, supercells of some thousands of spins): 31 s on 16 vCPUs (AMD EPYC).", "Together these used 3.3 vCPU-hours."]}}